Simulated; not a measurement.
{"material": "amorphous SiO₂/largely crystalline HfO₂ with an oxide layer of 50% W and 50% Yb, at 10.9×10¹⁴ cations/cm²", "family": "thinner and thicker dipole layers between amorphous silica and largely crystalline hafnia", "design": {"dopant": "Yb", "codopant": "W", "share": 50, "cations": 12}, "added_cations_1e14_per_cm2": {"W": 5.44, "Yb": 5.44}, "method": "Learned potentials made this structure. NEP89 quenched the two films, and PET-MAD relaxed them, and then, with every mass set to 25 u, melted the middle of the stack at 5000 K, held it at 3200 K for 4.5 ps, cooled it to 1400 K in 9 ps and then to 100 K, and relaxed it. r²SCAN in VASP at 420 eV (PAW, Γ point, dipole correction) then relaxed it for up to 12 steps, towards 0.12 eV/Å. Atoms tagged 0 stayed where the potentials put them, and those tagged 2 moved as one body. A threshold shift is the vacuum step of a blank, which is the same stack with a layer of HfO₂, less this stack's. The learned potential is poor for open 4f shells, so it melted Lu in place of Yb, and only the DFT relaxation tells the two apart. There Yb is trivalent, with its 4f electrons held in the core, so their levels are left out of the gap. Our DFT code has no PAW file of Eu, Gd or Yb with 4f in the core, so VASP calculated these cells. The undoped ones are our DFT code's. The blank's layer has as many cations as this one. What HSE06 adds to the blank is taken from a blank with eight. No cell was tested for whether bonds still join the silica to the hafnia.", "check_against_measurements": "At this dose the method failed its check. With La, Al and Y, mean shifts from the blank were 0.37 V off, where predicting no shift gives 0.29, though the three came out in the measured order. From the stack with no layer, which wasn't the check's zero, they were 0.20 V off. The measured values were interpolated or scaled from other doses, and the other elements and quantities are unchecked at this one. No measured shift was compared for W. No measured shift was compared for Yb.", "limits": "There is no silicon channel, gate metal or fixed charge, and the layer was put at the interface by hand. The potentials have no explicit long-range electrostatics. PET-MAD's energies favour large dipoles more than r²SCAN's do, so it probably exaggerates differences between layers. The slab's free faces can set its gap. The melt's height is fixed by an assumed volume for each oxide, which the added thickness mostly repeats.", "note": "This is one small glass. Its step scatters from glass to glass by 0.6 to 1.2 V, depending on the layer, so only the mean of many is a prediction. A state's shares are of its weight inside VASP's PAW spheres, and another division would give other shares.", "zero_of_the_shifts": "The blank only adds HfO₂ to HfO₂, which should shift nothing, yet its vacuum step lies 0.41 ± 0.05 V from that of the stack with no layer, for an unknown cause. So the zero of these shifts is unsure by about that much, and those from the blank were mostly more negative than the measured ones. This layer's mean shift is negative from the blank and positive from the stack with no layer, so the calculation doesn't show which way it moves a threshold.", "threshold_shift_of_all_cells_V": {"mean": -0.281, "standard_error": 0.092, "cells": 128, "mean_from_the_stack_with_no_layer": 0.129}, "r2SCAN": {"vacuum_step_hafnia_less_silica_eV": -1.227, "slab_gap_eV": 2.804, "highest_filled_state_shares": {"Si": 0.0, "O": 0.89, "Hf": 0.05, "W": 0.0, "Yb": 0.05}, "lowest_empty_state_shares": {"Si": 0.01, "O": 0.22, "Hf": 0.0, "W": 0.73, "Yb": 0.03}, "threshold_shift_V": -0.436, "largest_force_left_eV_per_angstrom": 0.27, "dopants": {"W": {"effective_coordination_number": 4.03, "oxygen_bond_angstrom": 1.813, "share_of_its_oxygens_on_Si": 0.24, "share_of_its_oxygens_on_Hf": 0.12}, "Yb": {"effective_coordination_number": 5.61, "oxygen_bond_angstrom": 2.235, "share_of_its_oxygens_on_Si": 0.07, "share_of_its_oxygens_on_Hf": 0.43}}, "Si_O_Si_bridges": 44, "oxygens_on_one_Si": 8, "O_O_bonds": 0}, "structure_from_the_learned_potentials": {"cell_angstrom": [10.5, 10.5, 32.0], "elements": "Si O O Si O O O O O O O O O O Si O O O O Si O Si O Si O O O Si O O Si O Si Si O O O O O Si O O Si Si Si Si Si O O O O O O Si Si O O O Si Si Si Si O O O O O O Si Si O O O O O Hf O O Hf Hf O O O Hf Hf O Hf O Hf O O Hf O O O O O O O O O O Hf Hf O Hf O Hf Hf Hf O O Hf O O O O O O O O Hf O O O O O O Hf O O Hf O Hf Hf O Hf O Hf Hf Hf O O O O O W O O O O O O O O O O Yb O W O O O W O O Yb O Yb Yb O O W O O O Yb O W O W O Yb", "tags": "011000001100101101111111010100100110011011101011111001101100001100000110122221121212221222111222221221211121111121112211121121211222111122212122111111111111111111111111111111111111111", "positions_angstrom": [[5.218, 5.362, 8.171], [1.356, 5.793, 11.516], [8.437, 3.806, 9.679], [4.324, 3.213, 6.282], [1.137, 1.319, 6.098], [6.629, 0.207, 6.301], [0.399, 10.289, 8.252], [4.559, 6.758, 7.612], [1.718, 2.998, 10.789], [4.09, 9.089, 12.718], [2.836, 3.386, 5.64], [2.194, 7.564, 6.828], [0.772, 8.161, 10.179], [7.838, 1.337, 8.418], [1.017, 3.104, 9.322], [9.441, 6.299, 10.292], [4.456, 1.588, 6.411], [8.953, 9.494, 9.783], [5.154, 6.453, 12.017], [8.659, 1.579, 14.366], [5.368, 5.266, 9.772], [4.447, 9.771, 9.647], [3.653, 0.203, 10.737], [6.288, 1.918, 12.212], [0.028, 6.51, 5.68], [8.422, 0.01, 14.9], [10.154, 7.907, 7.833], [0.234, 6.921, 11.123], [5.563, 3.87, 5.406], [4.366, 4.037, 7.705], [1.218, 0.974, 14.346], [4.326, 9.26, 6.46], [7.028, 4.199, 6.108], [9.488, 5.022, 9.301], [10.245, 7.584, 12.507], [3.38, 8.829, 8.824], [7.637, 2.713, 6.316], [5.393, 8.718, 10.515], [8.95, 7.675, 14.796], [1.472, 2.885, 6.377], [3.612, 4.459, 11.695], [8.652, 9.633, 12.314], [5.278, 8.11, 12.057], [0.607, 7.782, 6.51], [2.023, 4.316, 11.741], [0.201, 0.11, 6.631], [8.324, 10.467, 10.994], [5.985, 3.51, 11.729], [10.239, 1.662, 13.885], [7.508, 2.036, 13.329], [9.488, 8.985, 16.943], [1.792, 2.91, 7.968], [9.182, 0.542, 6.32], [5.12, 4.92, 11.343], [8.776, 2.208, 9.45], [9.522, 5.233, 7.729], [6.783, 0.711, 11.154], [10.255, 2.224, 8.854], [10.381, 8.952, 9.065], [7.81, 1.194, 6.816], [5.103, 0.162, 6.852], [3.623, 8.076, 7.399], [0.537, 4.618, 9.469], [9.058, 1.418, 10.838], [5.194, 0.178, 8.46], [0.514, 9.245, 5.796], [6.644, 5.122, 7.403], [0.252, 3.848, 5.904], [9.777, 5.136, 6.142], [3.722, 0.18, 12.387], [2.527, 8.359, 16.457], [8.309, 4.967, 5.42], [7.284, 2.679, 18.997], [5.45, 8.448, 24.769], [5.452, 5.729, 24.585], [1.954, 6.984, 26.166], [1.953, 5.73, 24.585], [5.364, 7.351, 20.871], [8.913, 5.887, 22.457], [5.448, 1.728, 26.158], [7.066, 9.877, 22.92], [3.698, 0.435, 26.523], [0.218, 9.854, 22.916], [7.199, 9.566, 25.055], [0.201, 4.321, 25.072], [1.948, 3.204, 24.776], [3.684, 8.554, 21.299], [7.197, 2.876, 26.592], [8.947, 1.728, 26.161], [8.95, 3.207, 24.779], [7.404, 0.133, 17.717], [3.62, 3.32, 21.112], [5.291, 2.115, 20.667], [7.199, 8.13, 26.588], [1.944, 0.48, 24.571], [8.954, 5.735, 24.591], [8.947, 0.482, 24.572], [1.952, 8.45, 24.768], [0.2, 4.567, 22.906], [0.198, 2.875, 26.594], [5.448, 0.478, 24.571], [7.197, 8.074, 19.166], [3.7, 4.318, 25.065], [1.968, 0.799, 22.511], [5.537, 10.026, 20.727], [5.454, 5.956, 22.471], [3.702, 8.132, 26.587], [1.941, 5.995, 22.502], [7.108, 3.373, 20.918], [0.253, 3.329, 21.232], [3.753, 7.091, 22.795], [8.449, 2.18, 15.896], [5.451, 6.982, 26.167], [1.93, 2.092, 20.796], [0.373, 3.808, 18.724], [5.541, 4.73, 20.685], [7.197, 0.434, 26.527], [3.704, 5.687, 26.54], [3.774, 9.875, 22.866], [7.31, 1.855, 22.24], [0.272, 6.333, 19.83], [3.701, 9.567, 25.051], [7.12, 4.556, 22.857], [3.758, 4.548, 22.806], [7.201, 5.687, 26.545], [8.922, 4.356, 20.981], [8.951, 8.453, 24.777], [0.259, 1.946, 22.799], [9.058, 0.737, 22.412], [5.451, 3.203, 24.773], [0.208, 5.688, 26.548], [1.947, 1.728, 26.159], [1.95, 4.623, 20.933], [5.491, 0.737, 22.387], [7.198, 8.558, 21.202], [0.131, 7.027, 22.763], [0.202, 9.569, 25.053], [0.196, 0.434, 26.528], [8.953, 6.985, 26.173], [0.179, 8.498, 21.293], [7.2, 4.321, 25.07], [1.896, 10.006, 20.986], [3.698, 2.876, 26.588], [0.205, 8.131, 26.587], [1.542, 3.85, 13.252], [7.978, 5.469, 18.228], [8.392, 7.836, 13.121], [5.055, 7.113, 17.313], [10.164, 4.148, 15.656], [2.335, 0.649, 13.153], [4.657, 2.065, 16.883], [0.083, 8.992, 19.317], [3.408, 3.209, 18.867], [0.404, 6.46, 17.272], [4.893, 1.274, 12.806], [1.89, 2.18, 15.358], [3.718, 1.906, 22.611], [8.84, 3.525, 17.714], [9.714, 1.69, 20.565], [8.836, 0.155, 16.729], [3.443, 8.62, 19.22], [8.864, 9.773, 21.111], [4.835, 10.001, 17.372], [3.011, 2.481, 17.286], [7.97, 6.269, 12.584], [9.954, 1.211, 17.68], [0.702, 0.517, 19.368], [1.994, 7.512, 21.169], [0.551, 8.062, 15.522], [9.164, 7.417, 18.639], [2.335, 4.223, 16.618], [2.889, 5.941, 18.702], [1.272, 4.31, 15.041], [8.886, 7.298, 20.926], [7.168, 7.097, 22.68], [0.822, 10.121, 15.105], [6.113, 6.285, 18.955], [1.425, 6.044, 14.805], [1.205, 5.507, 18.594], [2.266, 0.987, 17.886], [3.933, 8.492, 17.534], [6.555, 8.401, 13.013], [5.759, 1.021, 18.784]]}, "structure_after_r2SCAN": {"cell_angstrom": [10.5, 10.5, 32.0], "elements": "Si O O Si O O O O O O O O O O Si O O O O Si O Si O Si O O O Si O O Si O Si Si O O O O O Si O O Si Si Si Si Si O O O O O O Si Si O O O Si Si Si Si O O O O O O Si Si O O O O O Hf O O Hf Hf O O O Hf Hf O Hf O Hf O O Hf O O O O O O O O O O Hf Hf O Hf O Hf Hf Hf O O Hf O O O O O O O O Hf O O O O O O Hf O O Hf O Hf Hf O Hf O Hf Hf Hf O O O O O W O O O O O O O O O O Yb O W O O O W O O Yb O Yb Yb O O W O O O Yb O W O W O Yb", "tags": "011000001100101101111111010100100110011011101011111001101100001100000110122221121212221222111222221221211121111121112211121121211222111122212122111111111111111111111111111111111111111", "positions_angstrom": [[5.218, 5.362, 8.171], [1.379, 5.779, 11.49], [8.431, 3.803, 9.664], [4.324, 3.213, 6.282], [1.137, 1.319, 6.098], [6.629, 0.207, 6.301], [0.399, 10.289, 8.252], [4.559, 6.758, 7.612], [1.835, 2.962, 10.709], [4.02, 9.031, 12.678], [2.836, 3.386, 5.64], [2.194, 7.564, 6.828], [0.751, 8.194, 10.217], [7.838, 1.337, 8.418], [1.022, 3.061, 9.32], [9.479, 6.307, 10.281], [4.456, 1.588, 6.411], [8.91, 9.484, 9.68], [5.135, 6.422, 11.997], [8.584, 1.393, 14.183], [5.355, 5.25, 9.765], [4.453, 9.762, 9.634], [3.618, 0.173, 10.694], [6.196, 1.846, 12.119], [0.028, 6.51, 5.68], [8.351, -0.203, 14.645], [10.154, 7.907, 7.833], [0.254, 6.923, 11.149], [5.563, 3.87, 5.406], [4.366, 4.037, 7.705], [1.088, 0.822, 14.193], [4.326, 9.26, 6.46], [7.028, 4.199, 6.108], [9.486, 5.02, 9.301], [10.249, 7.53, 12.566], [3.38, 8.829, 8.824], [7.637, 2.713, 6.316], [5.385, 8.695, 10.507], [8.799, 7.384, 14.703], [1.472, 2.885, 6.377], [3.61, 4.461, 11.734], [8.56, 9.503, 12.156], [5.22, 8.071, 12.037], [0.607, 7.782, 6.51], [2.029, 4.284, 11.683], [0.201, 0.11, 6.631], [8.23, 10.415, 10.886], [5.938, 3.454, 11.676], [10.151, 1.515, 13.677], [7.425, 1.925, 13.206], [9.489, 8.69, 16.69], [1.792, 2.91, 7.968], [9.182, 0.542, 6.32], [5.107, 4.89, 11.329], [8.76, 2.202, 9.458], [9.522, 5.233, 7.729], [6.678, 0.635, 11.05], [10.26, 2.164, 8.916], [10.381, 8.952, 9.065], [7.81, 1.194, 6.816], [5.103, 0.162, 6.852], [3.623, 8.076, 7.399], [0.51, 4.561, 9.501], [8.952, 1.381, 10.842], [5.194, 0.178, 8.46], [0.514, 9.245, 5.796], [6.644, 5.122, 7.403], [0.252, 3.848, 5.904], [9.777, 5.136, 6.142], [3.653, 0.115, 12.334], [2.487, 8.159, 16.041], [8.309, 4.967, 5.42], [7.248, 2.387, 18.673], [5.416, 8.124, 24.356], [5.417, 5.405, 24.172], [1.919, 6.66, 25.754], [1.918, 5.406, 24.172], [5.326, 7.075, 20.496], [8.888, 5.576, 22.059], [5.414, 1.404, 25.745], [6.99, 9.537, 22.528], [3.664, 0.111, 26.11], [0.19, 9.552, 22.528], [7.165, 9.242, 24.642], [0.166, 3.997, 24.659], [1.913, 2.879, 24.363], [3.644, 8.254, 20.909], [7.163, 2.552, 26.179], [8.913, 1.404, 25.748], [8.916, 2.883, 24.367], [7.436, -0.176, 17.494], [3.589, 3.016, 20.754], [5.265, 1.844, 20.323], [7.165, 7.806, 26.176], [1.909, 0.156, 24.158], [8.92, 5.411, 24.178], [8.913, 0.157, 24.159], [1.918, 8.126, 24.355], [0.176, 4.254, 22.498], [0.164, 2.551, 26.181], [5.414, 0.154, 24.158], [7.179, 7.75, 18.807], [3.666, 3.994, 24.652], [1.946, 0.509, 22.134], [5.544, 9.764, 20.318], [5.414, 5.667, 22.081], [3.668, 7.808, 26.174], [1.911, 5.701, 22.114], [7.053, 3.083, 20.589], [0.227, 3.032, 20.831], [3.724, 6.781, 22.397], [8.397, 1.932, 15.722], [5.417, 6.658, 25.754], [1.908, 1.804, 20.434], [0.38, 3.522, 18.444], [5.52, 4.454, 20.318], [7.163, 0.11, 26.115], [3.669, 5.363, 26.127], [3.765, 9.561, 22.467], [7.291, 1.524, 21.858], [0.248, 6.032, 19.548], [3.667, 9.243, 24.638], [7.083, 4.235, 22.468], [3.72, 4.243, 22.42], [7.167, 5.363, 26.132], [8.881, 4.029, 20.603], [8.917, 8.129, 24.364], [0.233, 1.645, 22.411], [9.051, 0.441, 22.023], [5.416, 2.878, 24.36], [0.174, 5.364, 26.135], [1.913, 1.404, 25.746], [1.933, 4.347, 20.54], [5.466, 0.422, 22.004], [7.167, 8.255, 20.824], [0.096, 6.704, 22.38], [0.168, 9.245, 24.64], [0.161, 0.11, 26.115], [8.919, 6.661, 25.76], [0.153, 8.185, 20.933], [7.166, 3.997, 24.657], [1.883, 9.708, 20.633], [3.664, 2.552, 26.176], [0.171, 7.807, 26.174], [1.477, 3.673, 13.106], [7.921, 5.179, 17.947], [8.286, 7.758, 13.041], [5.003, 6.872, 16.909], [10.034, 3.978, 15.452], [2.235, 0.52, 13.043], [4.625, 1.866, 16.56], [0.079, 8.684, 18.988], [3.37, 3.013, 18.571], [0.438, 6.201, 17.008], [4.815, 1.215, 12.754], [1.768, 2.006, 15.208], [3.692, 1.59, 22.234], [8.834, 3.271, 17.483], [9.72, 1.365, 20.194], [8.858, -0.132, 16.47], [3.434, 8.415, 18.833], [8.828, 9.467, 20.758], [4.868, 9.77, 16.946], [2.969, 2.254, 16.992], [7.872, 6.252, 12.322], [9.997, 0.933, 17.387], [0.738, 0.211, 19.035], [1.966, 7.234, 20.824], [0.488, 7.844, 15.214], [9.154, 7.082, 18.316], [2.29, 4.069, 16.404], [2.943, 5.76, 18.446], [1.169, 4.162, 14.878], [8.852, 7.006, 20.565], [7.135, 6.764, 22.276], [0.643, 9.978, 14.947], [6.029, 6.021, 18.576], [1.336, 5.885, 14.547], [1.27, 5.234, 18.335], [2.331, 0.709, 17.616], [3.909, 8.285, 17.126], [6.468, 8.358, 13.041], [5.752, 0.747, 18.428]]}, "run_times": ["melt and quench of 2 cells with the learned potential PET-MAD, 64 runs (183 atoms): 2,363 to 5,221 s each on 4 vCPUs (AMD EPYC, Intel Xeon).", "r²SCAN relaxation in VASP, 128 runs (183 atoms): 1,918 to 6,652 s each on 16 vCPUs (AMD EPYC, Intel Xeon).", "HSE06 single point in VASP, 4 runs (183 atoms): 1,917 to 3,871 s each on 16 vCPUs (AMD EPYC)."]}